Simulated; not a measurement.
{"material": "amorphous Al₅₂Si₄₈ oxide", "family": "amorphous high-κ oxides", "design": {"base": "Al", "second": "Si", "second_percent": 48, "third": null, "third_percent": 0, "fourth": null, "fourth_percent": 0, "nitrogen": 0}, "nominal_atomic_percent": {"Al": 18.98, "O": 63.5, "Si": 17.52}, "method": "One cell of this glass, which learned potentials quenched from the melt and DFT then relaxed. One cell's values scatter about the glass's. Springs kept the hot anions from pairing. So fast a quench leaves more disorder than a real glass has, and the composition may really crystallise or unmix. VASP then calculated the cells in r²SCAN+rVV10 at one k-point, without spin. A cell counts as relaxed if no force is over 0.15 eV/Å. A learned potential proposes how the ions follow a strain or a field, and directions in which it slides are pinned. That can leave one cell's modulus a fifth too high. The moduli are Voigt's averages, an upper bound. Neighbours are counted within 1.32 times the cation's usual distance to its three nearest anions, and their means are over the cations. The mean bond length averages each kind of bond's median. The formation energy is from the elements' crystals and molecules, whose runs had their own cutoff and k-meshes, with no correction. The electrons' responses are plain r²SCAN's. The spectrum is of independent electrons on a finer mesh, with the empty bands raised by HSE06's shift. Tauc's line is fitted where α is 30,000 to 200,000 per cm, and no gap is given where it ends well below the cells' lowest transitions. The index is at 633 nm, from ε∞ in a finite field, with that spectrum's dispersion.", "check_against_measurements": {"summary": "Against measurements on dense films and bulk glasses of oxides and oxynitrides, this method's mean error, and its root-mean-square error in a change, were: density 1% low and 5% (45 cases); Young's modulus 18% low and 21% (29 cases); index 1% high and 3% (34 cases); dielectric constant κ 3% low and 37% (76 cases); Tauc gap 13% low and 23% (31 cases, and 1 with no value). Over amorphous materials of all sorts, they were 1% high and 2% for 50 bond lengths, and 1% high and 13% for 53 coordination numbers. No formation energy or thermal conductivity was compared.", "properties": {"density": {"bar": "met", "least_change_taken_as_resolved": "12%"}, "Young's modulus": {"bar": "missed, with an error in a change of 21% (23% among films), against a bar of 11% and 64% for predicting no change", "least_change_taken_as_resolved": "26%"}, "refractive index": {"bar": "missed, with an error in a change of 4.1% among films, against a bar of 3.5% and 19% for predicting no change", "least_change_taken_as_resolved": "7%"}, "dielectric constant κ": {"bar": "missed, with an error in a change of 37% (45% among films), against a bar of 15% and 90% for predicting no change", "least_change_taken_as_resolved": "57%"}, "Tauc gap": {"bar": "missed, with an error in a change of 23%, against a bar of 9% and 39% for predicting no change", "least_change_taken_as_resolved": "26%"}, "mean bond length": {"bar": "missed, with an error in a change of 2.7% among films, against a bar of 2% and 22% for predicting no change", "least_change_taken_as_resolved": "4%"}, "mean coordination number": {"bar": "missed, with an error in a change of 13% (15% among films), against a bar of 10% and 69% for predicting no change", "least_change_taken_as_resolved": "17%"}}}, "atoms_in_the_cell": {"Al": 20, "O": 66, "Si": 18}, "density_g_per_cm3": 2.612, "youngs_modulus_gpa": 80.799, "mean_coordination": 4.132, "mean_bond_length_angstrom": 1.722, "formation_energy_ev_per_atom": -3.043, "bulk_modulus_gpa": 56.565, "shear_modulus_gpa": 32.014, "failures": [], "structure_from_the_learned_potential": {"cubic_cell_side_angstrom": 11.038, "positions_angstrom": {"Al": [[4.119, 0.725, 9.244], [10.857, 7.497, 1.773], [4.413, 9.929, 7.134], [4.555, 1.122, 4.934], [5.055, 3.698, 4.837], [0.209, 9.141, 4.586], [7.39, 1.258, 9.367], [4.204, 4.052, 1.734], [10.23, 4.705, 2.656], [10.534, 10.668, 1.719], [2.963, 2.083, 7.209], [3.214, 9.068, 2.888], [2.005, 0.467, 0.727], [2.977, 9.182, 10.803], [8.379, 1.872, 6.981], [8.367, 3.752, 9.91], [4.904, 6.457, 3.408], [8.131, 6.418, 3.214], [0.211, 4.733, 9.37], [6.947, 10.333, 6.306]], "O": [[10.043, 9.777, 3.365], [3.518, 0.418, 7.552], [4.206, 3.842, 10.612], [7.521, 9.292, 2.415], [3.07, 5.174, 1.244], [1.018, 0.527, 2.335], [1.489, 8.881, 9.933], [3.172, 0.967, 3.894], [10.041, 3.326, 1.661], [6.765, 4.284, 10.327], [9.252, 0.723, 1.769], [5.917, 4.843, 5.751], [10.75, 9.161, 6.251], [9.573, 6.314, 2.05], [1.885, 9.766, 4.07], [8.839, 4.838, 3.902], [10.477, 8.991, 0.794], [5.28, 10.867, 5.794], [7.911, 10.305, 4.888], [10.131, 7.128, 7.89], [2.324, 6.599, 5.178], [9.699, 4.78, 9.976], [8.404, 2.227, 10.86], [0.517, 7.692, 3.518], [5.63, 1.881, 9.512], [3.161, 10.965, 10.469], [4.866, 9.547, 3.044], [3.41, 7.303, 2.561], [6.754, 6.436, 7.647], [8.576, 7.782, 4.215], [1.589, 4.219, 10.146], [7.375, 0.525, 7.512], [10.022, 1.374, 6.868], [0.458, 4.984, 7.712], [5.631, 9.465, 0.524], [7.651, 2.696, 2.344], [2.424, 2.185, 0.58], [3.066, 2.305, 8.999], [4.736, 7.368, 4.855], [0.583, 0.788, 4.87], [4.469, 4.642, 3.435], [5.121, 2.656, 1.597], [7.933, 2.82, 5.597], [10.213, 9.51, 9.003], [8.097, 2.693, 8.508], [3.274, 8.705, 6.645], [1.194, 6.897, 0.969], [3.578, 7.56, 11.005], [0.753, 5.109, 3.36], [5.708, 2.179, 4.065], [4.11, 2.582, 5.92], [8.33, 8.781, 7.318], [4.124, 6.245, 7.131], [10.468, 3.219, 5.05], [5.264, 4.201, 8.197], [5.992, 8.936, 7.01], [9.079, 4.942, 6.586], [0.361, 0.003, 11.033], [7.403, 10.778, 10.172], [5.059, 10.178, 9.036], [6.81, 8.275, 9.473], [2.544, 9.765, 1.422], [10.865, 6.347, 5.505], [6.276, 0.453, 2.131], [6.487, 6.37, 2.751], [1.411, 2.446, 6.671]], "Si": [[0.099, 1.978, 5.909], [3.6, 7.279, 5.98], [9.958, 8.714, 7.586], [0.122, 9.557, 10.33], [5.513, 3.574, 9.665], [6.267, 9.676, 10.08], [6.062, 9.908, 2.046], [2.715, 3.153, 10.376], [0.96, 6.319, 4.376], [8.44, 9.315, 3.761], [2.782, 6.717, 1.08], [6.991, 8.0, 7.893], [8.899, 2.219, 1.391], [5.537, 5.444, 7.184], [9.008, 3.954, 5.282], [6.23, 1.989, 2.502], [10.392, 5.837, 6.944], [1.705, 0.377, 3.808]]}}, "structure_relaxed_by_dft": {"cubic_cell_side_angstrom": 11.013, "positions_angstrom": {"Al": [[4.123, 0.731, 9.232], [10.832, 7.489, 1.763], [4.405, 9.905, 7.129], [4.557, 1.107, 4.938], [5.038, 3.683, 4.819], [0.21, 9.105, 4.573], [7.386, 1.251, 9.355], [4.169, 4.018, 1.713], [10.213, 4.694, 2.638], [10.518, 10.65, 1.718], [2.961, 2.088, 7.202], [3.204, 9.046, 2.885], [2.01, 0.483, 0.741], [2.987, 9.178, 10.772], [8.342, 1.866, 6.966], [8.35, 3.75, 9.883], [4.884, 6.428, 3.392], [8.11, 6.398, 3.193], [0.211, 4.759, 9.343], [6.951, 10.28, 6.312]], "O": [[10.026, 9.741, 3.349], [3.521, 0.427, 7.541], [4.195, 3.85, 10.602], [7.505, 9.255, 2.405], [3.045, 5.16, 1.245], [1.019, 0.529, 2.337], [1.501, 8.9, 9.891], [3.169, 0.961, 3.904], [10.025, 3.322, 1.637], [6.756, 4.271, 10.333], [9.232, 0.721, 1.778], [5.901, 4.829, 5.73], [10.726, 9.156, 6.233], [9.553, 6.302, 2.037], [1.881, 9.735, 4.062], [8.819, 4.824, 3.878], [10.461, 8.984, 0.789], [5.291, 10.834, 5.796], [7.898, 10.282, 4.878], [10.092, 7.118, 7.867], [2.328, 6.569, 5.166], [9.672, 4.795, 9.943], [8.393, 2.212, 10.823], [0.529, 7.669, 3.492], [5.619, 1.874, 9.507], [3.177, 10.966, 10.474], [4.848, 9.544, 3.054], [3.402, 7.287, 2.549], [6.756, 6.404, 7.631], [8.561, 7.751, 4.211], [1.582, 4.232, 10.115], [7.362, 0.51, 7.515], [9.99, 1.376, 6.864], [0.451, 4.972, 7.681], [5.603, 9.429, 0.53], [7.632, 2.7, 2.33], [2.418, 2.21, 0.609], [3.056, 2.307, 8.99], [4.732, 7.344, 4.841], [0.57, 0.778, 4.865], [4.445, 4.617, 3.415], [5.103, 2.632, 1.579], [7.9, 2.802, 5.573], [10.177, 9.499, 8.983], [8.064, 2.7, 8.482], [3.256, 8.693, 6.625], [1.18, 6.886, 0.944], [3.569, 7.546, 10.963], [0.759, 5.079, 3.348], [5.689, 2.167, 4.049], [4.108, 2.576, 5.913], [8.3, 8.779, 7.291], [4.118, 6.234, 7.131], [10.44, 3.208, 5.033], [5.258, 4.184, 8.187], [5.964, 8.895, 7.008], [9.045, 4.935, 6.556], [0.365, 0.027, 11.013], [7.39, 10.747, 10.162], [5.039, 10.138, 9.025], [6.807, 8.24, 9.464], [2.532, 9.741, 1.421], [10.839, 6.35, 5.48], [6.285, 0.446, 2.108], [6.465, 6.348, 2.733], [1.412, 2.445, 6.652]], "Si": [[0.095, 1.973, 5.901], [3.597, 7.263, 5.97], [9.933, 8.707, 7.565], [0.126, 9.558, 10.3], [5.507, 3.568, 9.658], [6.255, 9.642, 10.065], [6.045, 9.879, 2.046], [2.702, 3.162, 10.36], [0.967, 6.295, 4.358], [8.424, 9.286, 3.752], [2.768, 6.704, 1.064], [6.977, 7.968, 7.883], [8.882, 2.213, 1.384], [5.528, 5.423, 7.17], [8.976, 3.939, 5.258], [6.217, 1.978, 2.49], [10.359, 5.829, 6.913], [1.701, 0.374, 3.811]]}}, "run_times": ["melt and quench on the learned potential PET-MAD-S 1.6 (with VASP's single points, to correct its pressure), 6 runs (96 to 104 atoms): 4,679 to 5,391 s each on 4 vCPUs (AMD EPYC).", "r²SCAN+rVV10 relaxation in VASP, 6 runs (96 to 104 atoms): 183 to 563 s each on 16 vCPUs (AMD EPYC).", "r²SCAN response to a field in VASP, 4 runs (96 to 104 atoms): 742 to 1,303 s each on 16 vCPUs (AMD EPYC).", "r²SCAN+rVV10 force constants in VASP, 4 runs (96 to 104 atoms): 412 to 605 s each on 16 vCPUs (AMD EPYC, Intel Xeon).", "r²SCAN+rVV10 elastic constants in VASP, 6 runs (96 to 104 atoms): 475 to 1,056 s each on 16 vCPUs (AMD EPYC, Intel Xeon).", "HSE06 levels in VASP, 4 runs (96 to 104 atoms): 97 to 135 s each on 16 vCPUs (AMD EPYC).", "r²SCAN optical spectrum in VASP, 4 runs (96 to 104 atoms): 302 to 648 s each on 16 vCPUs (AMD EPYC, Intel Xeon).", "r²SCAN response to a field in VASP (again, by damped steps, as the Born charges had missed their sum rule) (104 atoms): 1,266 s on 16 vCPUs (Intel Xeon)."]}